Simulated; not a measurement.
{"formula": "PbFeO(BO3)", "space_group": "Pnma", "property": "the elastic constants, and the bulk, shear and Young's moduli, in a hybrid", "method": {"name": "small strains in a hybrid, starting from the crystal as relaxed in PBE0", "program": "dft", "run_in": "PBE0", "as_run": ["The DFT code strained the relaxed crystal in PBE0. Its stresses aren't corrected for its coarse k-mesh, since we make no such correction for a magnetic insulator."], "by_quantity": ["bulk modulus: PBE0, Hill's mean"], "in_general": "The crystal is strained slightly along each independent direction, in the hybrid that relaxed it and its own magnetic order. Each cell's atoms are relaxed on a coarse k-mesh, and r²SCAN's change of stress on a fine one corrects for that, except in a magnetic or correlated insulator, or where a strain nearly closes r²SCAN's gap. The moduli are Hill's means at 0 K. The DFT code relaxes the crystal and each strained cell's atoms, and gives the stresses. Our own scripts combine them and fit the constants."}, "notes": ["The DFT code strained the relaxed crystal in PBE0. Its stresses aren't corrected for its coarse k-mesh, since we make no such correction for a magnetic insulator."], "caution": "Some of these results are doubtful; see the notes after them.", "structure": {"cell": {"a": 7.284, "b": 5.994, "c": 8.216}, "sites": [["Pb", "4c", 0.0839, 0.25, 0.3586], ["Fe", "4a", 0, 0, 0], ["B", "4c", 0.278, 0.25, 0.7663], ["O", "4c", 0.175, 0.25, 0.9062], ["O", "4c", 0.4034, 0.25, 0.3802], ["O", "8d", 0.1683, 0.5516, 0.1959]], "relaxed_in": "PBE0", "starting_structure": "a measured one from the Crystallography Open Database"}, "values": {"bulk_modulus_in_GPa": 67, "shear_modulus_in_GPa": 37, "Young's_modulus_in_GPa": 94}, "notes_on_the_results": {"notes": ["Elastic constants in GPa (atoms relaxed under strains of about 1%, x along a and y in the plane of a and b): C₁₁ = 57.8, C₁₂ = 40.7, C₁₃ = 60.9, C₂₂ = 201, C₂₃ = 73.1, C₃₃ = 106, C₄₄ = 66.8, C₅₅ = 61.2, C₆₆ = 49.6.", "A polycrystal, by Hill's mean: bulk modulus 67.3 GPa, shear modulus 37.0 GPa, Young's modulus 93.8 GPa, Poisson's ratio 0.27. The crystal is so anisotropic that the mean is only a rough guide, since Reuss's and Voigt's bounds put the bulk modulus between 55.3 and 79.4 GPa and the shear modulus between 25.8 and 48.2 GPa."]}, "run_times": {"this_calculation": ["PBE0 relaxation in a fixed cell for the elastic constants, 7 runs (28 atoms, 16 k-points, spin-polarised): from 89 s (5 steps) to 3.1 min (3 steps) on 16 vCPUs, summing to 15 min."]}}